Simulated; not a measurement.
{"formula": "CdC6O4Cl2·3H2O", "space_group": "C2/c", "property": "electric field gradients and quadrupole couplings", "method": {"name": "r²SCAN+rVV10", "program": "dft", "known_error": "In our tests on 74 crystals, 83 quadrupole couplings of various elements lay typically 10% from the measured ones, and within 25% four times in five, though small ones can be far off."}, "notes": ["The gradients are for atoms at rest. Vzz is the tensor's principal value of largest size. A coupling is the size of eQVzz/h, for the isotope's tabulated quadrupole moment Q (Stone, IAEA, INDC(NDS)-0833, 2021). A site's number counts its element's sites in the structure's order.", "Our tests had no ²H. Where water or a CH₃, NH₃ or NH₄ group turns, a measured coupling is an average, and can be far smaller.", "The remaining notes are on the crystal's structure and ground state.", "The gap of an oxide of Zn, Cd, In or tetravalent Sn in r²SCAN+rVV10 is often half the real one."], "caution": "Some of these results are doubtful; see the notes after them.", "values": {"sites": {"Cd": {"Vzz_1e21_V_per_m2": 8.84, "asymmetry": 0.13}, "H1": {"Vzz_1e21_V_per_m2": 4.05, "asymmetry": 0.1, "isotope": "2H", "quadrupole_coupling_size_MHz": 0.28, "highest_NQR_line_MHz": 0.217}, "H2": {"Vzz_1e21_V_per_m2": 3.52, "asymmetry": 0.11, "isotope": "2H", "quadrupole_coupling_size_MHz": 0.243, "highest_NQR_line_MHz": 0.189}, "H3": {"Vzz_1e21_V_per_m2": 3.4, "asymmetry": 0.13, "isotope": "2H", "quadrupole_coupling_size_MHz": 0.235, "highest_NQR_line_MHz": 0.184}, "C1": {"Vzz_1e21_V_per_m2": 3.88, "asymmetry": 0.05}, "C2": {"Vzz_1e21_V_per_m2": 3.43, "asymmetry": 0.56}, "C3": {"Vzz_1e21_V_per_m2": 3.56, "asymmetry": 0.48}, "O1": {"Vzz_1e21_V_per_m2": -12.4, "asymmetry": 0.91, "isotope": "17O", "quadrupole_coupling_size_MHz": 7.69, "highest_NQR_line_MHz": 2.07}, "O2": {"Vzz_1e21_V_per_m2": -12.1, "asymmetry": 0.63, "isotope": "17O", "quadrupole_coupling_size_MHz": 7.47, "highest_NQR_line_MHz": 2.1}, "O3": {"Vzz_1e21_V_per_m2": -12.9, "asymmetry": 0.46, "isotope": "17O", "quadrupole_coupling_size_MHz": 7.97, "highest_NQR_line_MHz": 2.3}, "O4": {"Vzz_1e21_V_per_m2": -14.7, "asymmetry": 0.69, "isotope": "17O", "quadrupole_coupling_size_MHz": 9.13, "highest_NQR_line_MHz": 2.54}, "Cl": {"Vzz_1e21_V_per_m2": 35.8, "asymmetry": 0.15, "Vzz_axis": "towards a neighbouring C", "isotope": "35Cl", "quadrupole_coupling_size_MHz": 70.8, "highest_NQR_line_MHz": 35.5}}}, "structure": {"cell": {"a": 4.727, "b": 14.462, "c": 14.026, "beta": 91.37}, "sites": [["Cd", "4e", 0, 0.1089, 0.25], ["H", "8f", 0.1015, 0.4981, 0.8552], ["H", "8f", 0.1243, 0.2004, 0.7896], ["H", "8f", 0.184, 0.0706, 0.6929], ["C", "8f", 0.0369, 0.3197, 0.4813], ["C", "8f", 0.0624, 0.2462, 0.4178], ["C", "8f", 0.2006, 0.325, 0.5655], ["O", "4e", 0, 0.8385, 0.25], ["O", "8f", 0.0995, 0.2331, 0.1533], ["O", "8f", 0.1644, 0.3837, 0.6298], ["O", "8f", 0.2155, -0.0065, 0.173], ["Cl", "8f", 0.2239, 0.4014, 0.0405]], "relaxed_in": "r²SCAN+rVV10", "starting_structure": "a calculated one from the Materials Cloud three-dimensional crystals database, as copied in the data set Massive Atomic Diversity"}, "ground_state": {"method": "r²SCAN+rVV10", "program": "dft", "energy_above_hull_meV_per_atom": 218, "magnetic_order": "none"}, "notes_on_the_results": {"notes": ["By Löwdin's projections, Cl's p orbital along the axis of Vzz holds 1.26 electrons, and the two across it 1.93 each on average. These counts move charge from anions to cations, so they compare only between sites with like neighbours, and to about 0.03 electron. In our tests such counts followed large changes of a gradient, but not always those of about 10%.", "Where the asymmetry is near 1, Vzz's sign and axis say little."]}, "run_times": {"this_property": ["r²SCAN+rVV10 single point with electric field gradients (44 atoms, 80 k-points): 16 s on 16 vCPUs (AMD EPYC).", "r²SCAN+rVV10 single point (44 atoms, 80 k-points): 26 s on 16 vCPUs (AMD EPYC).", "Together these used 11 vCPU-minutes."]}}